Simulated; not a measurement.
{"material": "amorphous Si₀.₇Ta₀.₃O₂.₁₅ on GaN", "family": "amorphous insulators on GaN and silicon carbide", "design": {"channel": "GaN", "host": "Si", "guest": "Ta", "share": 0.3, "nitrogen": 0}, "what": "one periodic stack of amorphous Si₀.₇Ta₀.₃O₂.₁₅ and GaN(0001), with two interfaces", "formula": "Ga120Ta12H18N120O95Si28", "method": "Quenched from the melt with the learned potential PET-MAD, and partly relaxed in r²SCAN with the channel's inner planes held. The barriers use this stack's line-up, HSE06 edges for the channel, and dielectric-dependent PBE0 edges for the vibrating glass. The channel is two mirrored halves, whose backs are capped with hydrogen and face each other across a gap.", "check_against_measurements": {"summary": "Barriers for holes were compared with 18 photoemission values from three groups, mostly of simple oxides on GaN. A change of insulator within one group's values was 0.63 eV off, against 1.03 eV for predicting no change, but among the metal oxides alone it was hardly better than predicting no change. Barriers for electrons failed the same check (1.6 eV off, no better than no change), and oxynitrides, the interface's own dipole and the other properties are unchecked.", "properties": {"barrier for holes": {"bar": "missed, with an error in a change of 0.63 eV, where 0.5 was allowed and predicting no change gives 1.03", "least_change_taken_as_resolved": "0.65 eV"}}, "failed": {"barrier for electrons": "an error in a change of 1.63 eV, against a bar of 0.50 and 1.60 for predicting no change"}}, "known_limit": "Against 12 measured cases on GaN and SiC, ten of this method's conduction edges were within about 0.8 eV, as often high as low. MgO's was about 3 eV too low, and that of an oxide of Al and Ti 1.5 eV too high. So a change in the barrier for electrons between insulators was no better than predicting none.", "caveats": ["By our own rule, a cell is partly crystallised if its cations' strongest Bragg peak is over half a perfect crystal's. Glassy ones have 0.15 to 0.4 of it, and some lie between.", "The hybrid's gaps of these glasses can miss those of real films by about 2 eV either way. Silica's is 9.9 eV against a measured 8.9 (Afanas'ev and Stesmans, 2000), and MgO's barriers on GaN are 2.3 eV for holes and 0.1 for electrons, against a measured 1.2 and 2.8 (Supardan and colleagues, 2019)."], "against_photoemission": "This very pair wasn't compared. In the check's SiO₂ on GaN, the barrier for holes is within 0.1 eV of the median of 2 series of measurements (whose values span 1.2 eV). This design may miss by another amount.", "quench_ps": 13.8, "partly_crystallised": false, "strongest_bragg_peak_of_the_cations": 0.157, "barriers_ev": {"electrons": 2.087, "holes": 2.798}, "r2scan_gap_at_one_k_point_ev": 2.377, "largest_force_left_ev_angstrom": 0.098, "structure_from_learned_potential": {"lattice_angstrom": [[9.567, 5.524, 0.0], [-9.567, 5.524, 0.0], [0.0, 0.0, 48.292]], "sites_fractional": [["Ga", 0.0018, 0.5089, 0.578], ["Ga", 0.1682, 0.8409, 0.579], ["Ga", 0.9967, 0.0018, 0.5804], ["Ga", 0.1625, 0.3326, 0.5801], ["Ga", 0.3343, 0.6736, 0.5805], ["Ga", 0.3279, 0.1662, 0.5851], ["Ga", 0.5055, 0.5192, 0.5827], ["Ga", 0.6548, 0.8207, 0.5788], ["Ga", 0.5085, 0.0019, 0.5833], ["Ga", 0.6788, 0.3395, 0.5829], ["Ga", 0.8331, 0.6749, 0.5805], ["Ga", 0.8311, 0.1663, 0.5818], ["N", 0.1671, 0.6733, 0.566], ["N", 0.3405, 0.006, 0.5697], ["N", 0.1669, 0.1681, 0.5675], ["N", 0.3312, 0.5024, 0.5688], ["N", 0.4986, 0.8366, 0.5665], ["N", 0.5021, 0.3397, 0.5735], ["N", 0.6699, 0.6658, 0.5645], ["N", 0.8263, 0.9943, 0.568], ["N", 0.6672, 0.1705, 0.5678], ["N", 0.8344, 0.5088, 0.5674], ["N", 0.0011, 0.8361, 0.5669], ["N", 0.9965, 0.3365, 0.5679], ["Ga", 0.1671, 0.6678, 0.5263], ["Ga", 0.3356, 0.0016, 0.5283], ["Ga", 0.1672, 0.1665, 0.5275], ["Ga", 0.3335, 0.5005, 0.5278], ["Ga", 0.4998, 0.8344, 0.5269], ["Ga", 0.5003, 0.3342, 0.5294], ["Ga", 0.6671, 0.6663, 0.5257], ["Ga", 0.8323, 0.999, 0.5275], ["Ga", 0.6666, 0.1668, 0.5278], ["Ga", 0.8326, 0.5012, 0.5271], ["Ga", 0.9996, 0.8331, 0.5269], ["Ga", 0.9991, 0.333, 0.5273], ["N", 0.0, 0.5, 0.514], ["N", 0.1667, 0.8333, 0.514], ["N", 0.0, 0.0, 0.514], ["N", 0.1667, 0.3333, 0.514], ["N", 0.3333, 0.6667, 0.514], ["N", 0.3333, 0.1667, 0.514], ["N", 0.5, 0.5, 0.514], ["N", 0.6667, 0.8333, 0.514], ["N", 0.5, 0.0, 0.514], ["N", 0.6667, 0.3333, 0.514], ["N", 0.8333, 0.6667, 0.514], ["N", 0.8333, 0.1667, 0.514], ["Ga", 0.0, 0.5, 0.4734], ["Ga", 0.1667, 0.8333, 0.4734], ["Ga", 0.0, 0.0, 0.4734], ["Ga", 0.1667, 0.3333, 0.4734], ["Ga", 0.3333, 0.6667, 0.4734], ["Ga", 0.3333, 0.1667, 0.4734], ["Ga", 0.5, 0.5, 0.4734], ["Ga", 0.6667, 0.8333, 0.4734], ["Ga", 0.5, 0.0, 0.4734], ["Ga", 0.6667, 0.3333, 0.4734], ["Ga", 0.8333, 0.6667, 0.4734], ["Ga", 0.8333, 0.1667, 0.4734], ["N", 0.1667, 0.6667, 0.4602], ["N", 0.3333, 1.0, 0.4602], ["N", 0.1667, 0.1667, 0.4602], ["N", 0.3333, 0.5, 0.4602], ["N", 0.5, 0.8333, 0.4602], ["N", 0.5, 0.3333, 0.4602], ["N", 0.6667, 0.6667, 0.4602], ["N", 0.8333, 1.0, 0.4602], ["N", 0.6667, 0.1667, 0.4602], ["N", 0.8333, 0.5, 0.4602], ["N", 0.0, 0.8333, 0.4602], ["N", 1.0, 0.3333, 0.4602], ["Ga", 0.1667, 0.6667, 0.4197], ["Ga", 0.3333, 1.0, 0.4197], ["Ga", 0.1667, 0.1667, 0.4197], ["Ga", 0.3333, 0.5, 0.4197], ["Ga", 0.5, 0.8333, 0.4197], ["Ga", 0.5, 0.3333, 0.4197], ["Ga", 0.6667, 0.6667, 0.4197], ["Ga", 0.8333, 1.0, 0.4197], ["Ga", 0.6667, 0.1667, 0.4197], ["Ga", 0.8333, 0.5, 0.4197], ["Ga", 0.0, 0.8333, 0.4197], ["Ga", 1.0, 0.3333, 0.4197], ["N", 0.0, 0.5, 0.4064], ["N", 0.1667, 0.8333, 0.4064], ["N", 0.0, 0.0, 0.4064], ["N", 0.1667, 0.3333, 0.4064], ["N", 0.3333, 0.6667, 0.4064], ["N", 0.3333, 0.1667, 0.4064], ["N", 0.5, 0.5, 0.4064], ["N", 0.6667, 0.8333, 0.4064], ["N", 0.5, 0.0, 0.4064], ["N", 0.6667, 0.3333, 0.4064], ["N", 0.8333, 0.6667, 0.4064], ["N", 0.8333, 0.1667, 0.4064], ["Ga", 0.0, 0.5, 0.3659], ["Ga", 0.1667, 0.8333, 0.3659], ["Ga", 0.0, 0.0, 0.3659], ["Ga", 0.1667, 0.3333, 0.3659], ["Ga", 0.3333, 0.6667, 0.3659], ["Ga", 0.3333, 0.1667, 0.3659], ["Ga", 0.5, 0.5, 0.3659], ["Ga", 0.6667, 0.8333, 0.3659], ["Ga", 0.5, 0.0, 0.3659], ["Ga", 0.6667, 0.3333, 0.3659], ["Ga", 0.8333, 0.6667, 0.3659], ["Ga", 0.8333, 0.1667, 0.3659], ["N", 0.1667, 0.6667, 0.3526], ["N", 0.3333, 1.0, 0.3526], ["N", 0.1667, 0.1667, 0.3526], ["N", 0.3333, 0.5, 0.3526], ["N", 0.5, 0.8333, 0.3526], ["N", 0.5, 0.3333, 0.3526], ["N", 0.6667, 0.6667, 0.3526], ["N", 0.8333, 1.0, 0.3526], ["N", 0.6667, 0.1667, 0.3526], ["N", 0.8333, 0.5, 0.3526], ["N", 0.0, 0.8333, 0.3526], ["N", 1.0, 0.3333, 0.3526], ["H", 0.3333, 1.0, 0.3315], ["H", 0.1667, 0.1667, 0.3315], ["H", 0.3333, 0.5, 0.3315], ["H", 0.5, 0.8333, 0.3315], ["H", 0.6667, 0.6667, 0.3315], ["H", 0.6667, 0.1667, 0.3315], ["H", 0.8333, 0.5, 0.3315], ["H", 0.0, 0.8333, 0.3315], ["H", 1.0, 0.3333, 0.3315], ["Ga", 0.0069, 0.4989, 0.999], ["Ga", 0.1621, 0.8263, 0.9996], ["Ga", 0.0142, 0.0007, 0.0025], ["Ga", 0.1687, 0.3307, 0.0014], ["Ga", 0.3356, 0.6702, 0.0023], ["Ga", 0.3366, 0.1636, 0.9971], ["Ga", 0.49, 0.4904, 0.0024], ["Ga", 0.6659, 0.8339, 0.9996], ["Ga", 0.5029, 0.0052, 0.0021], ["Ga", 0.6689, 0.336, 0.9981], ["Ga", 0.8348, 0.6759, 0.9982], ["Ga", 0.8305, 0.1645, 0.001], ["N", 0.1674, 0.6641, 0.0141], ["N", 0.3292, 0.9942, 0.0126], ["N", 0.178, 0.1729, 0.0147], ["N", 0.3285, 0.5019, 0.0147], ["N", 0.5042, 0.8368, 0.0143], ["N", 0.5022, 0.3301, 0.0137], ["N", 0.6602, 0.6625, 0.0122], ["N", 0.8389, 0.9986, 0.0121], ["N", 0.6688, 0.1716, 0.0141], ["N", 0.8387, 0.5059, 0.0102], ["N", 0.001, 0.8301, 0.0147], ["N", 0.0006, 0.3294, 0.0142], ["Ga", 0.1663, 0.6662, 0.0539], ["Ga", 0.3318, 0.9993, 0.0531], ["Ga", 0.1694, 0.1684, 0.0543], ["Ga", 0.3323, 0.5001, 0.0546], ["Ga", 0.5009, 0.8339, 0.0542], ["Ga", 0.5001, 0.3316, 0.0535], ["Ga", 0.6662, 0.6661, 0.0532], ["Ga", 0.8342, 1.0, 0.0533], ["Ga", 0.6672, 0.1682, 0.054], ["Ga", 0.8341, 0.5009, 0.0522], ["Ga", 0.0002, 0.8322, 0.0542], ["Ga", 0.0005, 0.3332, 0.0539], ["N", 0.0, 0.5, 0.067], ["N", 0.1667, 0.8333, 0.067], ["N", 0.0, 0.0, 0.067], ["N", 0.1667, 0.3333, 0.067], ["N", 0.3333, 0.6667, 0.067], ["N", 0.3333, 0.1667, 0.067], ["N", 0.5, 0.5, 0.067], ["N", 0.6667, 0.8333, 0.067], ["N", 0.5, 0.0, 0.067], ["N", 0.6667, 0.3333, 0.067], ["N", 0.8333, 0.6667, 0.067], ["N", 0.8333, 0.1667, 0.067], ["Ga", 0.0, 0.5, 0.1076], ["Ga", 0.1667, 0.8333, 0.1076], ["Ga", 0.0, 0.0, 0.1076], ["Ga", 0.1667, 0.3333, 0.1076], ["Ga", 0.3333, 0.6667, 0.1076], ["Ga", 0.3333, 0.1667, 0.1076], ["Ga", 0.5, 0.5, 0.1076], ["Ga", 0.6667, 0.8333, 0.1076], ["Ga", 0.5, 0.0, 0.1076], ["Ga", 0.6667, 0.3333, 0.1076], ["Ga", 0.8333, 0.6667, 0.1076], ["Ga", 0.8333, 0.1667, 0.1076], ["N", 0.1667, 0.6667, 0.1208], ["N", 0.3333, 1.0, 0.1208], ["N", 0.1667, 0.1667, 0.1208], ["N", 0.3333, 0.5, 0.1208], ["N", 0.5, 0.8333, 0.1208], ["N", 0.5, 0.3333, 0.1208], ["N", 0.6667, 0.6667, 0.1208], ["N", 0.8333, 1.0, 0.1208], ["N", 0.6667, 0.1667, 0.1208], ["N", 0.8333, 0.5, 0.1208], ["N", 0.0, 0.8333, 0.1208], ["N", 1.0, 0.3333, 0.1208], ["Ga", 0.1667, 0.6667, 0.1613], ["Ga", 0.3333, 1.0, 0.1613], ["Ga", 0.1667, 0.1667, 0.1613], ["Ga", 0.3333, 0.5, 0.1613], ["Ga", 0.5, 0.8333, 0.1613], ["Ga", 0.5, 0.3333, 0.1613], ["Ga", 0.6667, 0.6667, 0.1613], ["Ga", 0.8333, 1.0, 0.1613], ["Ga", 0.6667, 0.1667, 0.1613], ["Ga", 0.8333, 0.5, 0.1613], ["Ga", 0.0, 0.8333, 0.1613], ["Ga", 1.0, 0.3333, 0.1613], ["N", 0.0, 0.5, 0.1746], ["N", 0.1667, 0.8333, 0.1746], ["N", 0.0, 0.0, 0.1746], ["N", 0.1667, 0.3333, 0.1746], ["N", 0.3333, 0.6667, 0.1746], ["N", 0.3333, 0.1667, 0.1746], ["N", 0.5, 0.5, 0.1746], ["N", 0.6667, 0.8333, 0.1746], ["N", 0.5, 0.0, 0.1746], ["N", 0.6667, 0.3333, 0.1746], ["N", 0.8333, 0.6667, 0.1746], ["N", 0.8333, 0.1667, 0.1746], ["Ga", 0.0, 0.5, 0.2151], ["Ga", 0.1667, 0.8333, 0.2151], ["Ga", 0.0, 0.0, 0.2151], ["Ga", 0.1667, 0.3333, 0.2151], ["Ga", 0.3333, 0.6667, 0.2151], ["Ga", 0.3333, 0.1667, 0.2151], ["Ga", 0.5, 0.5, 0.2151], ["Ga", 0.6667, 0.8333, 0.2151], ["Ga", 0.5, 0.0, 0.2151], ["Ga", 0.6667, 0.3333, 0.2151], ["Ga", 0.8333, 0.6667, 0.2151], ["Ga", 0.8333, 0.1667, 0.2151], ["N", 0.1667, 0.6667, 0.2284], ["N", 0.3333, 1.0, 0.2284], ["N", 0.1667, 0.1667, 0.2284], ["N", 0.3333, 0.5, 0.2284], ["N", 0.5, 0.8333, 0.2284], ["N", 0.5, 0.3333, 0.2284], ["N", 0.6667, 0.6667, 0.2284], ["N", 0.8333, 1.0, 0.2284], ["N", 0.6667, 0.1667, 0.2284], ["N", 0.8333, 0.5, 0.2284], ["N", 0.0, 0.8333, 0.2284], ["N", 1.0, 0.3333, 0.2284], ["H", 0.3333, 1.0, 0.2495], ["H", 0.1667, 0.1667, 0.2495], ["H", 0.3333, 0.5, 0.2495], ["H", 0.5, 0.8333, 0.2495], ["H", 0.6667, 0.6667, 0.2495], ["H", 0.6667, 0.1667, 0.2495], ["H", 0.8333, 0.5, 0.2495], ["H", 0.0, 0.8333, 0.2495], ["H", 1.0, 0.3333, 0.2495], ["Si", 0.0835, 0.1048, 0.9462], ["Ta", 0.415, 0.4146, 0.6672], ["O", 0.5452, 0.0845, 0.8645], ["O", 0.7525, 0.6732, 0.6745], ["O", 0.8355, 0.0405, 0.7013], ["O", 0.096, 0.2516, 0.9604], ["Si", 0.3181, 0.1921, 0.7871], ["Si", 0.9781, 0.3029, 0.9516], ["O", 0.5704, 0.9029, 0.8294], ["Si", 0.1508, 0.7614, 0.933], ["Si", 0.1567, 0.223, 0.8329], ["O", 0.7439, 0.4088, 0.7976], ["Ta", 0.1461, 0.7701, 0.8215], ["Si", 0.9008, 0.4424, 0.6367], ["O", 0.0291, 0.5727, 0.6173], ["O", 0.8522, 0.2977, 0.7093], ["O", 0.8465, 0.6657, 0.8747], ["O", 0.0918, 0.9874, 0.6666], ["O", 0.8085, 0.5135, 0.7104], ["O", 0.5902, 0.3446, 0.8702], ["O", 0.0205, 0.1693, 0.6657], ["Ta", 0.0154, 0.0578, 0.6963], ["Ta", 0.2528, 0.3273, 0.7319], ["Si", 0.0861, 0.3083, 0.6471], ["Si", 0.3497, 0.119, 0.6967], ["O", 0.9897, 0.3792, 0.6508], ["O", 0.0075, 0.1019, 0.8219], ["O", 0.7146, 0.1222, 0.6654], ["Si", 0.799, 0.8517, 0.9456], ["O", 0.4843, 0.2743, 0.7854], ["Ta", 0.1614, 0.4756, 0.9056], ["O", 0.7015, 0.8879, 0.644], ["Ta", 0.6658, 0.701, 0.6411], ["O", 0.0591, 0.8902, 0.8205], ["O", 0.2934, 0.4453, 0.9217], ["O", 0.2482, 0.0401, 0.7732], ["O", 0.1099, 0.7492, 0.9647], ["O", 0.5506, 0.1777, 0.9149], ["Si", 0.7017, 0.0374, 0.6367], ["O", 0.9939, 0.3179, 0.9172], ["Si", 0.0127, 0.7873, 0.8814], ["O", 0.3368, 0.1215, 0.8811], ["O", 0.4704, 0.1785, 0.7204], ["O", 0.6244, 0.0572, 0.7163], ["O", 0.7988, 0.8531, 0.8309], ["Si", 0.2522, 0.532, 0.8355], ["Si", 0.5944, 0.7061, 0.9089], ["O", 0.3842, 0.4081, 0.9704], ["O", 0.1485, 0.6238, 0.9181], ["O", 0.6361, 0.5816, 0.8293], ["O", 0.7958, 0.6966, 0.6176], ["Si", 0.5238, 0.2524, 0.9421], ["O", 0.0709, 0.5622, 0.7121], ["O", 0.2242, 0.1429, 0.711], ["O", 0.1911, 0.6984, 0.6628], ["Si", 0.5466, 0.107, 0.7372], ["O", 0.2766, 0.1997, 0.8187], ["O", 0.1779, 0.3729, 0.8242], ["O", 0.1718, 0.1425, 0.918], ["O", 0.9116, 0.4716, 0.7554], ["O", 0.4173, 0.614, 0.8292], ["O", 0.279, 0.1179, 0.622], ["O", 0.3068, 0.719, 0.6152], ["O", 0.9237, 0.896, 0.7247], ["Ta", 0.4508, 0.645, 0.7124], ["O", 0.6363, 0.7621, 0.7829], ["O", 0.3159, 0.8757, 0.9281], ["O", 0.5615, 0.6063, 0.8818], ["O", 0.1518, 0.845, 0.622], ["Si", 0.1843, 0.1041, 0.886], ["O", 0.6625, 0.3477, 0.9602], ["O", 0.5624, 0.0019, 0.6194], ["O", 0.8311, 0.1912, 0.9634], ["Si", 0.9112, 0.4557, 0.7218], ["O", 0.1195, 0.0269, 0.9697], ["O", 0.1702, 0.2168, 0.8664], ["O", 0.8067, 0.6388, 0.7635], ["O", 0.0025, 0.9758, 0.6171], ["Si", 0.7639, 0.137, 0.6975], ["O", 0.9714, 0.6357, 0.8028], ["Si", 0.4231, 0.4469, 0.9388], ["O", 0.3378, 0.9217, 0.8318], ["Si", 0.5039, 0.1803, 0.8831], ["Si", 0.619, 0.2555, 0.7895], ["O", 0.1799, 0.6155, 0.8252], ["Si", 0.8638, 0.54, 0.7798], ["Ta", 0.6066, 0.7559, 0.8197], ["O", 0.1752, 0.8376, 0.7355], ["O", 0.8418, 0.7615, 0.9646], ["Ta", 0.6648, 0.5381, 0.8635], ["O", 0.0555, 0.9507, 0.8777], ["O", 0.5848, 0.1355, 0.812], ["O", 0.8396, 0.133, 0.6184], ["O", 0.2403, 0.3974, 0.664], ["O", 0.2659, 0.2799, 0.768], ["O", 0.4044, 0.2392, 0.6723], ["O", 0.3641, 0.7024, 0.9639], ["Si", 0.1779, 0.7122, 0.6308], ["O", 0.0701, 0.2305, 0.7211], ["O", 0.8543, 0.5174, 0.6586], ["Ta", 0.7952, 0.7948, 0.753], ["O", 0.2981, 0.5146, 0.7368], ["O", 0.4775, 0.3527, 0.9244], ["O", 0.6236, 0.7375, 0.7302], ["O", 0.5433, 0.6069, 0.9359], ["O", 0.52, 0.7996, 0.9081], ["O", 0.5399, 0.0087, 0.9647], ["Ta", 0.1835, 0.7582, 0.7004], ["Si", 0.947, 0.9383, 0.8142], ["O", 0.0101, 0.7432, 0.6894], ["O", 0.6646, 0.855, 0.9602], ["O", 0.3025, 0.9617, 0.6886], ["O", 0.4958, 0.6272, 0.6745], ["O", 0.6557, 0.2159, 0.7595], ["O", 0.4248, 0.432, 0.7084], ["O", 0.0455, 0.4586, 0.9636], ["O", 0.7596, 0.7994, 0.9134], ["O", 0.548, 0.6805, 0.608], ["O", 0.9193, 0.0119, 0.9401], ["O", 0.3664, 0.7492, 0.7081], ["O", 0.3962, 0.153, 0.962], ["O", 0.4328, 0.9741, 0.7544], ["O", 0.9076, 0.9203, 0.7809], ["Si", 0.2699, 0.9125, 0.7621], ["O", 0.2293, 0.7999, 0.7855], ["Ta", 0.4653, 0.8555, 0.9423], ["O", 0.0408, 0.7801, 0.9142], ["Si", 0.8552, 0.6156, 0.6834], ["Si", 0.5049, 0.0071, 0.8341], ["O", 0.533, 0.4839, 0.6369], ["O", 0.2175, 0.5093, 0.8693], ["Si", 0.1332, 0.99, 0.6338], ["O", 0.1423, 0.3116, 0.617], ["O", 0.0991, 0.7431, 0.8618], ["O", 0.7782, 0.3512, 0.6154]]}, "structure_after_r2scan": {"lattice_angstrom": [[9.567, 5.524, 0.0], [-9.567, 5.524, 0.0], [0.0, 0.0, 48.292]], "sites_fractional": [["Ga", 0.0005, 0.5059, 0.5776], ["Ga", 0.1672, 0.838, 0.5787], ["Ga", 0.9956, 0.9997, 0.5802], ["Ga", 0.1619, 0.3307, 0.5801], ["Ga", 0.3342, 0.672, 0.5802], ["Ga", 0.3267, 0.1633, 0.5848], ["Ga", 0.5041, 0.516, 0.5826], ["Ga", 0.6545, 0.8192, 0.5787], ["Ga", 0.5078, 0.9992, 0.5832], ["Ga", 0.6783, 0.3369, 0.5826], ["Ga", 0.8321, 0.6729, 0.5804], ["Ga", 0.83, 0.1639, 0.582], ["N", 0.1659, 0.671, 0.5658], ["N", 0.3397, 0.0035, 0.5697], ["N", 0.1661, 0.1664, 0.5675], ["N", 0.3305, 0.5006, 0.5687], ["N", 0.4984, 0.8346, 0.5663], ["N", 0.5014, 0.3371, 0.5734], ["N", 0.6688, 0.6637, 0.5645], ["N", 0.8257, 0.9928, 0.5678], ["N", 0.6665, 0.168, 0.5677], ["N", 0.8337, 0.5071, 0.5673], ["N", 0.0004, 0.8342, 0.5668], ["N", 0.9958, 0.3341, 0.5679], ["Ga", 0.167, 0.6676, 0.5262], ["Ga", 0.3357, 0.0014, 0.5282], ["Ga", 0.1671, 0.1664, 0.5274], ["Ga", 0.3334, 0.5003, 0.5277], ["Ga", 0.4999, 0.8343, 0.5267], ["Ga", 0.5002, 0.3339, 0.5293], ["Ga", 0.6671, 0.6662, 0.5257], ["Ga", 0.8322, 0.9988, 0.5275], ["Ga", 0.6665, 0.1664, 0.5277], ["Ga", 0.8325, 0.5012, 0.5271], ["Ga", 0.9994, 0.8329, 0.5268], ["Ga", 0.999, 0.3326, 0.5272], ["N", 0.0, 0.5, 0.514], ["N", 0.1667, 0.8333, 0.514], ["N", 0.0, 0.0, 0.514], ["N", 0.1667, 0.3333, 0.514], ["N", 0.3333, 0.6667, 0.514], ["N", 0.3333, 0.1667, 0.514], ["N", 0.5, 0.5, 0.514], ["N", 0.6667, 0.8333, 0.514], ["N", 0.5, 0.0, 0.514], ["N", 0.6667, 0.3333, 0.514], ["N", 0.8333, 0.6667, 0.514], ["N", 0.8333, 0.1667, 0.514], ["Ga", 0.0, 0.5, 0.4734], ["Ga", 0.1667, 0.8333, 0.4734], ["Ga", 0.0, 0.0, 0.4734], ["Ga", 0.1667, 0.3333, 0.4734], ["Ga", 0.3333, 0.6667, 0.4734], ["Ga", 0.3333, 0.1667, 0.4734], ["Ga", 0.5, 0.5, 0.4734], ["Ga", 0.6667, 0.8333, 0.4734], ["Ga", 0.5, 0.0, 0.4734], ["Ga", 0.6667, 0.3333, 0.4734], ["Ga", 0.8333, 0.6667, 0.4734], ["Ga", 0.8333, 0.1667, 0.4734], ["N", 0.1667, 0.6667, 0.4602], ["N", 0.3333, 1.0, 0.4602], ["N", 0.1667, 0.1667, 0.4602], ["N", 0.3333, 0.5, 0.4602], ["N", 0.5, 0.8333, 0.4602], ["N", 0.5, 0.3333, 0.4602], ["N", 0.6667, 0.6667, 0.4602], ["N", 0.8333, 1.0, 0.4602], ["N", 0.6667, 0.1667, 0.4602], ["N", 0.8333, 0.5, 0.4602], ["N", 0.0, 0.8333, 0.4602], ["N", 1.0, 0.3333, 0.4602], ["Ga", 0.1667, 0.6667, 0.4197], ["Ga", 0.3333, 1.0, 0.4197], ["Ga", 0.1667, 0.1667, 0.4197], ["Ga", 0.3333, 0.5, 0.4197], ["Ga", 0.5, 0.8333, 0.4197], ["Ga", 0.5, 0.3333, 0.4197], ["Ga", 0.6667, 0.6667, 0.4197], ["Ga", 0.8333, 1.0, 0.4197], ["Ga", 0.6667, 0.1667, 0.4197], ["Ga", 0.8333, 0.5, 0.4197], ["Ga", 0.0, 0.8333, 0.4197], ["Ga", 1.0, 0.3333, 0.4197], ["N", 0.0, 0.5, 0.4064], ["N", 0.1667, 0.8333, 0.4064], ["N", 0.0, 0.0, 0.4064], ["N", 0.1667, 0.3333, 0.4064], ["N", 0.3333, 0.6667, 0.4064], ["N", 0.3333, 0.1667, 0.4064], ["N", 0.5, 0.5, 0.4064], ["N", 0.6667, 0.8333, 0.4064], ["N", 0.5, 0.0, 0.4064], ["N", 0.6667, 0.3333, 0.4064], ["N", 0.8333, 0.6667, 0.4064], ["N", 0.8333, 0.1667, 0.4064], ["Ga", 0.0, 0.5, 0.3659], ["Ga", 0.1667, 0.8333, 0.3659], ["Ga", 0.0, 0.0, 0.3659], ["Ga", 0.1667, 0.3333, 0.3659], ["Ga", 0.3333, 0.6667, 0.3659], ["Ga", 0.3333, 0.1667, 0.3659], ["Ga", 0.5, 0.5, 0.3659], ["Ga", 0.6667, 0.8333, 0.3659], ["Ga", 0.5, 0.0, 0.3659], ["Ga", 0.6667, 0.3333, 0.3659], ["Ga", 0.8333, 0.6667, 0.3659], ["Ga", 0.8333, 0.1667, 0.3659], ["N", 0.1667, 0.6667, 0.3526], ["N", 0.3333, 1.0, 0.3526], ["N", 0.1667, 0.1667, 0.3526], ["N", 0.3333, 0.5, 0.3526], ["N", 0.5, 0.8333, 0.3526], ["N", 0.5, 0.3333, 0.3526], ["N", 0.6667, 0.6667, 0.3526], ["N", 0.8333, 1.0, 0.3526], ["N", 0.6667, 0.1667, 0.3526], ["N", 0.8333, 0.5, 0.3526], ["N", 0.0, 0.8333, 0.3526], ["N", 1.0, 0.3333, 0.3526], ["H", 0.3333, 1.0, 0.3315], ["H", 0.1667, 0.1667, 0.3315], ["H", 0.3333, 0.5, 0.3315], ["H", 0.5, 0.8333, 0.3315], ["H", 0.6667, 0.6667, 0.3315], ["H", 0.6667, 0.1667, 0.3315], ["H", 0.8333, 0.5, 0.3315], ["H", 0.0, 0.8333, 0.3315], ["H", 1.0, 0.3333, 0.3315], ["Ga", 0.0054, 0.4981, 0.9991], ["Ga", 0.162, 0.826, 0.9994], ["Ga", 0.0134, 0.0004, 0.0022], ["Ga", 0.1684, 0.3304, 0.0014], ["Ga", 0.3351, 0.67, 0.0022], ["Ga", 0.3363, 0.163, 0.9969], ["Ga", 0.4884, 0.4893, 0.0022], ["Ga", 0.6653, 0.8331, 0.9996], ["Ga", 0.5021, 0.0042, 0.0018], ["Ga", 0.6677, 0.3353, 0.9979], ["Ga", 0.8342, 0.6756, 0.9984], ["Ga", 0.8297, 0.1643, 0.001], ["N", 0.1666, 0.6635, 0.0139], ["N", 0.329, 0.9939, 0.0125], ["N", 0.1774, 0.1724, 0.0144], ["N", 0.3282, 0.5018, 0.0147], ["N", 0.5039, 0.8365, 0.0143], ["N", 0.5015, 0.3297, 0.0136], ["N", 0.6593, 0.6617, 0.0121], ["N", 0.8383, 0.9982, 0.012], ["N", 0.6678, 0.171, 0.0139], ["N", 0.8375, 0.5053, 0.0102], ["N", 0.0012, 0.8301, 0.0146], ["N", 0.0003, 0.3291, 0.0141], ["Ga", 0.1662, 0.6662, 0.0539], ["Ga", 0.3319, 0.9993, 0.0531], ["Ga", 0.1694, 0.1683, 0.0542], ["Ga", 0.3321, 0.5001, 0.0546], ["Ga", 0.5008, 0.834, 0.0542], ["Ga", 0.5, 0.3315, 0.0534], ["Ga", 0.6659, 0.666, 0.0532], ["Ga", 0.8342, 1.0, 0.0533], ["Ga", 0.6668, 0.1681, 0.0539], ["Ga", 0.8337, 0.5008, 0.0522], ["Ga", 0.0003, 0.8323, 0.0542], ["Ga", 0.0004, 0.3332, 0.0539], ["N", 0.0, 0.5, 0.067], ["N", 0.1667, 0.8333, 0.067], ["N", 0.0, 0.0, 0.067], ["N", 0.1667, 0.3333, 0.067], ["N", 0.3333, 0.6667, 0.067], ["N", 0.3333, 0.1667, 0.067], ["N", 0.5, 0.5, 0.067], ["N", 0.6667, 0.8333, 0.067], ["N", 0.5, 0.0, 0.067], ["N", 0.6667, 0.3333, 0.067], ["N", 0.8333, 0.6667, 0.067], ["N", 0.8333, 0.1667, 0.067], ["Ga", 0.0, 0.5, 0.1076], ["Ga", 0.1667, 0.8333, 0.1076], ["Ga", 0.0, 0.0, 0.1076], ["Ga", 0.1667, 0.3333, 0.1076], ["Ga", 0.3333, 0.6667, 0.1076], ["Ga", 0.3333, 0.1667, 0.1076], ["Ga", 0.5, 0.5, 0.1076], ["Ga", 0.6667, 0.8333, 0.1076], ["Ga", 0.5, 0.0, 0.1076], ["Ga", 0.6667, 0.3333, 0.1076], ["Ga", 0.8333, 0.6667, 0.1076], ["Ga", 0.8333, 0.1667, 0.1076], ["N", 0.1667, 0.6667, 0.1208], ["N", 0.3333, 1.0, 0.1208], ["N", 0.1667, 0.1667, 0.1208], ["N", 0.3333, 0.5, 0.1208], ["N", 0.5, 0.8333, 0.1208], ["N", 0.5, 0.3333, 0.1208], ["N", 0.6667, 0.6667, 0.1208], ["N", 0.8333, 1.0, 0.1208], ["N", 0.6667, 0.1667, 0.1208], ["N", 0.8333, 0.5, 0.1208], ["N", 0.0, 0.8333, 0.1208], ["N", 1.0, 0.3333, 0.1208], ["Ga", 0.1667, 0.6667, 0.1613], ["Ga", 0.3333, 1.0, 0.1613], ["Ga", 0.1667, 0.1667, 0.1613], ["Ga", 0.3333, 0.5, 0.1613], ["Ga", 0.5, 0.8333, 0.1613], ["Ga", 0.5, 0.3333, 0.1613], ["Ga", 0.6667, 0.6667, 0.1613], ["Ga", 0.8333, 1.0, 0.1613], ["Ga", 0.6667, 0.1667, 0.1613], ["Ga", 0.8333, 0.5, 0.1613], ["Ga", 0.0, 0.8333, 0.1613], ["Ga", 1.0, 0.3333, 0.1613], ["N", 0.0, 0.5, 0.1746], ["N", 0.1667, 0.8333, 0.1746], ["N", 0.0, 0.0, 0.1746], ["N", 0.1667, 0.3333, 0.1746], ["N", 0.3333, 0.6667, 0.1746], ["N", 0.3333, 0.1667, 0.1746], ["N", 0.5, 0.5, 0.1746], ["N", 0.6667, 0.8333, 0.1746], ["N", 0.5, 0.0, 0.1746], ["N", 0.6667, 0.3333, 0.1746], ["N", 0.8333, 0.6667, 0.1746], ["N", 0.8333, 0.1667, 0.1746], ["Ga", 0.0, 0.5, 0.2151], ["Ga", 0.1667, 0.8333, 0.2151], ["Ga", 0.0, 0.0, 0.2151], ["Ga", 0.1667, 0.3333, 0.2151], ["Ga", 0.3333, 0.6667, 0.2151], ["Ga", 0.3333, 0.1667, 0.2151], ["Ga", 0.5, 0.5, 0.2151], ["Ga", 0.6667, 0.8333, 0.2151], ["Ga", 0.5, 0.0, 0.2151], ["Ga", 0.6667, 0.3333, 0.2151], ["Ga", 0.8333, 0.6667, 0.2151], ["Ga", 0.8333, 0.1667, 0.2151], ["N", 0.1667, 0.6667, 0.2284], ["N", 0.3333, 1.0, 0.2284], ["N", 0.1667, 0.1667, 0.2284], ["N", 0.3333, 0.5, 0.2284], ["N", 0.5, 0.8333, 0.2284], ["N", 0.5, 0.3333, 0.2284], ["N", 0.6667, 0.6667, 0.2284], ["N", 0.8333, 1.0, 0.2284], ["N", 0.6667, 0.1667, 0.2284], ["N", 0.8333, 0.5, 0.2284], ["N", 0.0, 0.8333, 0.2284], ["N", 1.0, 0.3333, 0.2284], ["H", 0.3333, 1.0, 0.2495], ["H", 0.1667, 0.1667, 0.2495], ["H", 0.3333, 0.5, 0.2495], ["H", 0.5, 0.8333, 0.2495], ["H", 0.6667, 0.6667, 0.2495], ["H", 0.6667, 0.1667, 0.2495], ["H", 0.8333, 0.5, 0.2495], ["H", 0.0, 0.8333, 0.2495], ["H", 1.0, 0.3333, 0.2495], ["Si", 0.0776, 0.1034, 0.9457], ["Ta", 0.4124, 0.4034, 0.6665], ["O", 0.5361, 0.0753, 0.864], ["O", 0.743, 0.6577, 0.674], ["O", 0.831, 0.0309, 0.7009], ["O", 0.0905, 0.25, 0.9599], ["Si", 0.31, 0.1797, 0.7857], ["Si", 0.9717, 0.3007, 0.9513], ["O", 0.5637, 0.8954, 0.8289], ["Si", 0.155, 0.7594, 0.9325], ["Si", 0.1514, 0.2131, 0.8317], ["O", 0.7334, 0.399, 0.7964], ["Ta", 0.1379, 0.7587, 0.8208], ["Si", 0.9008, 0.4351, 0.6362], ["O", 0.029, 0.5661, 0.617], ["O", 0.8483, 0.2873, 0.7095], ["O", 0.8437, 0.6595, 0.8744], ["O", 0.088, 0.9776, 0.666], ["O", 0.8027, 0.5014, 0.7095], ["O", 0.5851, 0.3376, 0.8695], ["O", 0.0116, 0.1555, 0.6644], ["Ta", 0.0101, 0.0471, 0.6955], ["Ta", 0.2484, 0.3152, 0.7303], ["Si", 0.0824, 0.2985, 0.6472], ["Si", 0.3468, 0.1078, 0.6956], ["O", 0.988, 0.3718, 0.651], ["O", 0.0013, 0.0925, 0.821], ["O", 0.7116, 0.1159, 0.6653], ["Si", 0.7972, 0.8489, 0.9455], ["O", 0.4758, 0.2614, 0.7833], ["Ta", 0.1566, 0.4685, 0.9048], ["O", 0.6998, 0.8824, 0.6444], ["Ta", 0.6611, 0.6945, 0.6407], ["O", 0.0506, 0.8791, 0.8199], ["O", 0.2904, 0.4413, 0.9211], ["O", 0.2403, 0.027, 0.7723], ["O", 0.117, 0.7532, 0.9642], ["O", 0.5482, 0.1747, 0.9144], ["Si", 0.7002, 0.0312, 0.6366], ["O", 0.9879, 0.3145, 0.9169], ["Si", 0.0102, 0.7795, 0.8811], ["O", 0.3321, 0.1158, 0.8813], ["O", 0.4635, 0.1636, 0.7202], ["O", 0.6194, 0.0451, 0.7159], ["O", 0.7915, 0.8455, 0.8306], ["Si", 0.2443, 0.5211, 0.8347], ["Si", 0.5942, 0.7016, 0.9086], ["O", 0.3808, 0.4058, 0.9702], ["O", 0.1522, 0.6193, 0.9184], ["O", 0.6313, 0.5754, 0.8288], ["O", 0.7916, 0.6889, 0.6176], ["Si", 0.5199, 0.248, 0.9417], ["O", 0.0655, 0.5524, 0.7116], ["O", 0.2209, 0.1326, 0.7095], ["O", 0.186, 0.6881, 0.662], ["Si", 0.54, 0.0926, 0.737], ["O", 0.2695, 0.1875, 0.8174], ["O", 0.1744, 0.3634, 0.8228], ["O", 0.1641, 0.1389, 0.9172], ["O", 0.9059, 0.4631, 0.755], ["O", 0.4103, 0.6054, 0.8292], ["O", 0.274, 0.1123, 0.6215], ["O", 0.307, 0.7206, 0.6146], ["O", 0.9173, 0.8861, 0.7242], ["Ta", 0.4453, 0.6344, 0.7115], ["O", 0.6296, 0.7542, 0.7825], ["O", 0.3191, 0.872, 0.9266], ["O", 0.5617, 0.6022, 0.8814], ["O", 0.1469, 0.8388, 0.6216], ["Si", 0.1792, 0.0975, 0.8856], ["O", 0.6579, 0.3444, 0.96], ["O", 0.562, 0.9969, 0.6191], ["O", 0.8259, 0.1877, 0.9633], ["Si", 0.906, 0.4458, 0.7215], ["O", 0.1146, 0.0262, 0.9691], ["O", 0.1658, 0.2079, 0.8652], ["O", 0.799, 0.6284, 0.7627], ["O", 0.9983, 0.9706, 0.6167], ["Si", 0.7594, 0.1273, 0.6973], ["O", 0.9605, 0.6237, 0.8028], ["Si", 0.4193, 0.4429, 0.9385], ["O", 0.3302, 0.9113, 0.8302], ["Si", 0.4993, 0.1745, 0.8826], ["Si", 0.6108, 0.2445, 0.7885], ["O", 0.1714, 0.6036, 0.824], ["Si", 0.8554, 0.5302, 0.7792], ["Ta", 0.5994, 0.7479, 0.8192], ["O", 0.171, 0.8301, 0.7341], ["O", 0.8416, 0.7607, 0.9647], ["Ta", 0.6625, 0.532, 0.8628], ["O", 0.0523, 0.9427, 0.8774], ["O", 0.5764, 0.1275, 0.8117], ["O", 0.8383, 0.1266, 0.6183], ["O", 0.2338, 0.379, 0.6653], ["O", 0.2569, 0.2665, 0.7665], ["O", 0.4066, 0.2297, 0.6716], ["O", 0.3635, 0.7003, 0.9637], ["Si", 0.1758, 0.7077, 0.6302], ["O", 0.0652, 0.2178, 0.7196], ["O", 0.8505, 0.5079, 0.6578], ["Ta", 0.7882, 0.7852, 0.7525], ["O", 0.2919, 0.5018, 0.7351], ["O", 0.4722, 0.3476, 0.924], ["O", 0.6168, 0.7269, 0.7297], ["O", 0.541, 0.6021, 0.9355], ["O", 0.5215, 0.7962, 0.9075], ["O", 0.5355, 0.005, 0.9643], ["Ta", 0.178, 0.7474, 0.6996], ["Si", 0.9394, 0.9284, 0.8137], ["O", 0.0038, 0.7331, 0.6887], ["O", 0.6616, 0.8507, 0.96], ["O", 0.299, 0.9508, 0.6871], ["O", 0.4894, 0.6163, 0.6734], ["O", 0.6499, 0.202, 0.7591], ["O", 0.4244, 0.4232, 0.7076], ["O", 0.0352, 0.4558, 0.9633], ["O", 0.7592, 0.7931, 0.9136], ["O", 0.5463, 0.6791, 0.6081], ["O", 0.9136, 0.0099, 0.9396], ["O", 0.3592, 0.7374, 0.7072], ["O", 0.3919, 0.1492, 0.9616], ["O", 0.4264, 0.9602, 0.7544], ["O", 0.9009, 0.9102, 0.7804], ["Si", 0.2627, 0.9, 0.7613], ["O", 0.2159, 0.7842, 0.7842], ["Ta", 0.4672, 0.8521, 0.9421], ["O", 0.0413, 0.7718, 0.9136], ["Si", 0.8494, 0.6043, 0.6827], ["Si", 0.497, 0.9984, 0.8336], ["O", 0.5252, 0.4755, 0.6355], ["O", 0.2067, 0.4967, 0.8682], ["Si", 0.1287, 0.9832, 0.6332], ["O", 0.1456, 0.3135, 0.6171], ["O", 0.0949, 0.7343, 0.8611], ["O", 0.7798, 0.3447, 0.6146]]}, "definitions": "The barrier for holes is the channel's valence edge less the insulator's, and that for electrons is the insulator's conduction edge less the channel's. By our own rule, the glass's valence edge passes over one filled level for every 20 anions, which in oxides usually puts it 0.2 to 0.7 eV under the highest, and with nitrogen can put it further. Its conduction edge passes over up to as many empty levels that are spread over fewer than ten atoms.", "run_times": ["r²SCAN and HSE06 on the channel's crystal (4 atoms): 11 s on 16 vCPUs (Intel Xeon).", "melt, quench and vibrations of the glass with PET-MAD, 6 runs (107 atoms): 2,480 to 3,565 s each on 4 vCPUs (AMD EPYC).", "r²SCAN relaxation of the glass in the DFT code, 6 runs (107 atoms): 156 to 542 s each on 16 vCPUs (Intel Xeon).", "levels of the glass in the DFT code, once with HSE06 and twice with dielectric-dependent PBE0, 6 runs (107 atoms): 221 to 719 s each on 16 vCPUs (AMD EPYC, Intel Xeon).", "melt and quench of the insulator on the channel with PET-MAD, 10 runs (303 atoms): 1,310 to 4,990 s each on 16 vCPUs (AMD EPYC).", "r²SCAN relaxation of the stack in the DFT code, 10 runs (393 atoms): 398 to 1,501 s each on 16 vCPUs (AMD EPYC, Intel Xeon)."]}